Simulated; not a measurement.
{"material": "PtSb on Si(111)", "family": "metallic compounds on silicon and germanium", "design": {"semiconductor": "Si", "face": "(111)", "contact": "PtSb"}, "name": "PtSb on Si(111)", "semiconductor": "Si", "semiconductor_face": "(111)", "contact": "PtSb", "contact_structure": "relaxed from COD 1538731", "contact_space_group": "P6_3/mmc", "spin": "none, so any magnetic order is left out", "terminating_element": null, "segregated_element": null, "method": "Periodic cells of alternating semiconductor and contact, each with two interfaces and its own orientation of the contact, which takes the strain. The learned potential PET-MAD chose each cell's endings and arrangement. Our DFT code then relaxed all but the semiconductor's middle in r²SCAN (PAW, 480 eV). A barrier joins r²SCAN's Fermi level to the bulk's HSE06 band edges through the electrostatic potential in that middle, with spin–orbit coupling in the valence edge. It and the interface energy are means of the cell's two interfaces. The interface energy is against the bulk semiconductor and the strained contact, whose strain energy is the learned potential's, at the chemical potentials given, which are in the middle of any range that is left free, and against the pure element for any added atoms. That with no reservoir has each cell at the potentials that favour it least, of those that the two crystals allow. A relaxation has settled once its forces are under 0.12 eV/Å and the next step promises under 0.03 eV, or once they are under 0.35 eV/Å and two steps have gained under 0.03 eV.", "check_against_measurements": {"summary": "This method failed its comparison with measurements on such contacts. Against published barriers of 12 compound contacts on Si and Ge, half of them sputtered nitrides and most with one reading, it was 0.30 eV off (root mean square). The difference between two contacts was 0.36 eV off, which is worse than the 0.26 eV of predicting none, and had the right sign in only 7 of 18 pairs that differ by 0.2 eV or more. Three of the nitrides, including the worst miss, had an amorphous layer at the interface, which the calculation lacks, but it fails without them too. SiGe and interface energies are unchecked. So these values are this method's, and aren't known to be a real contact's.", "properties": {}}, "notes": ["every interface is clean and at 0 K; the search lets the outer 3 to 4 Å of each crystal mix, which for a reactive metal can take up most or all of the contact, as that may be only 11 Å thick", "the search is short and can miss the lowest arrangement, and the barriers have no image lowering or band bending", "the k-mesh is shifted to leave out the zone's centre, so states at a band's very edge aren't sampled; a negative barrier means that the Fermi level lies in the band, and its size is rough", "VASP supplied the band edges' small steps from the k-mesh to the true extrema, and the spin–orbit shift"], "caution": "Some of these results are doubtful; see the notes after them.", "electron_barrier_eV": 0.72, "hole_barrier_eV": 0.4, "hse06_band_gap_eV": 1.12, "interface_energy_J_per_m2": -0.23, "interface_energy_with_no_reservoir_J_per_m2": 0.23, "values_are": "means over the cells", "cells_without_a_result": 0, "barrier_standard_error_eV": 0.14, "barrier_standard_error_is": "from the 0.14 eV by which such a contact's cells usually scatter", "chemical_potentials_against_the_elements_eV": {"Si": 0.0, "Pt": -0.43, "Sb": -0.43}, "cells": [{"contact_face": "(10-10)", "contact_strains_percent": [1.2, -4.1], "area_angstrom2": 89.7, "formula": "Pt36Sb24Si112", "electron_barrier_eV": 0.72, "hole_barrier_eV": 0.4, "interface_energy_J_per_m2": -0.23, "rough_electron_barriers_at_the_semiconductors_upper_and_lower_faces_from_the_field_in_its_middle_eV": [0.78, 0.66], "k_mesh": [4, 2, 1], "largest_force_eV_per_angstrom": 0.092, "relaxation_settled": true, "thickest_mixed_layer_angstrom": 1.0, "contact_atoms": 60, "contact_atoms_over_3.6_angstrom_from_the_semiconductors": 32, "structure_from_the_learned_potential": {"lattice_angstrom": [[0.0, 6.662, 0.0], [-13.463, -3.331, 0.0], [1.301, -1.591, 38.457]], "species": ["Sb", "Sb", "Sb", "Sb", "Sb", "Sb", "Sb", "Sb", "Pt", "Pt", "Pt", "Pt", "Pt", "Pt", "Pt", "Pt", "Pt", "Pt", "Si", "Si", "Si", "Si", "Si", "Si", "Si", "Si", "Si", "Si", "Si", "Si", "Si", "Si", "Si", "Si", "Si", "Si", "Si", "Si", "Si", "Si", "Si", "Si", "Si", "Si", "Si", "Si", "Si", "Si", "Si", "Si", "Si", "Si", "Si", "Si", "Si", "Si", "Si", "Si", "Si", "Si", "Si", "Si", "Si", "Si", "Si", "Si", "Si", "Si", "Si", "Si", "Si", "Si", "Si", "Si", "Si", "Si", "Si", "Si", "Si", "Si", "Si", "Si", "Si", "Si", "Si", "Si", "Si", "Si", "Si", "Si", "Si", "Si", "Si", "Si", "Si", "Si", "Si", "Si", "Si", "Si", "Si", "Si", "Si", "Si", "Si", "Si", "Si", "Si", "Si", "Si", "Si", "Si", "Si", "Si", "Si", "Si", "Si", "Si", "Si", "Si", "Si", "Si", "Si", "Si", "Si", "Pt", "Pt", "Si", "Pt", "Si", "Si", "Si", "Si", "Pt", "Pt", "Pt", "Pt", "Pt", "Pt", "Pt", "Sb", "Sb", "Sb", "Sb", "Sb", "Sb", "Sb", "Sb", "Pt", "Pt", "Pt", "Pt", "Pt", "Pt", "Pt", "Pt", "Sb", "Sb", "Sb", "Sb", "Sb", "Sb", "Sb", "Sb", "Pt", "Pt", "Pt", "Pt", "Pt", "Pt", "Pt", "Pt"], "cartesian_positions_angstrom": [[-12.182, 0.417, -17.655], [-8.739, 2.902, -17.617], [-2.075, 1.339, -17.682], [-5.415, -1.247, -17.794], [-5.8, 2.241, -16.727], [-2.222, 4.81, -16.656], [-8.892, -0.558, -16.619], [-12.169, -2.904, -16.426], [-4.642, 4.231, -15.383], [-1.067, 0.375, -15.302], [-11.354, -0.618, -15.167], [-9.871, 3.604, -15.026], [-13.324, 1.225, -14.767], [-2.206, 2.966, -14.644], [-7.442, -1.74, -14.544], [-9.116, 1.01, -14.466], [-3.651, 0.112, -14.493], [-6.277, 1.004, -14.399], [-0.021, 2.215, -14.006], [-11.242, 1.937, -13.928], [-4.352, 2.323, -13.793], [-1.903, 5.29, -13.72], [-7.708, 2.754, -13.694], [-9.558, -1.148, -13.589], [-5.446, -1.088, -13.542], [-13.449, -1.156, -11.577], [-11.487, 2.189, -11.532], [-7.685, 2.318, -11.369], [-3.918, 2.269, -11.435], [-1.916, 5.512, -11.383], [-9.613, -1.122, -11.28], [-5.701, -1.114, -11.25], [-13.418, 3.303, -10.717], [-11.579, -0.005, -10.657], [-1.91, 3.275, -10.672], [-7.667, 0.052, -10.623], [-9.639, 3.31, -10.56], [-3.794, 0.051, -10.58], [-5.77, 3.344, -10.487], [-13.444, 3.328, -8.32], [-11.558, 0.003, -8.283], [-1.91, 3.312, -8.292], [-7.686, 0.017, -8.258], [-9.63, 3.323, -8.218], [-3.816, 0.02, -8.231], [-5.763, 3.335, -8.168], [-13.468, 1.117, -7.48], [-11.551, -2.214, -7.467], [-1.888, 1.109, -7.463], [-9.625, 1.098, -7.462], [-3.817, 4.446, -7.461], [-7.702, 4.453, -7.454], [-5.759, 1.103, -7.442], [-7.693, 4.442, -5.104], [-3.846, 4.442, -5.104], [-5.77, 1.11, -5.104], [0.0, 4.442, -5.104], [-1.923, 1.11, -5.104], [-9.616, 1.11, -5.104], [-11.539, -2.221, -5.104], [-5.77, -1.11, -4.318], [-1.923, 5.552, -4.318], [-3.846, 2.221, -4.318], [-11.539, 2.221, -4.318], [0.0, 2.221, -4.318], [-7.693, 2.221, -4.318], [-9.616, -1.11, -4.318], [-5.77, -1.11, -1.963], [-1.923, 5.552, -1.963], [-3.846, 2.221, -1.963], [-11.539, 2.221, -1.963], [0.0, 2.221, -1.963], [-7.693, 2.221, -1.963], [-9.616, -1.11, -1.963], [-3.846, 0.0, -1.178], [0.0, 6.662, -1.178], [-1.923, 3.331, -1.178], [-9.616, 3.331, -1.178], [-11.539, 0.0, -1.178], [-5.77, 3.331, -1.178], [-7.693, 0.0, -1.178], [-3.846, 0.0, 1.178], [0.0, 6.662, 1.178], [-1.923, 3.331, 1.178], [-9.616, 3.331, 1.178], [-11.539, 0.0, 1.178], [-5.77, 3.331, 1.178], [-7.693, 0.0, 1.178], [-1.923, 1.11, 1.963], [-11.539, -2.221, 1.963], [0.0, 4.442, 1.963], [-7.693, 4.442, 1.963], [-9.616, 1.11, 1.963], [-3.846, 4.442, 1.963], [-5.77, 1.11, 1.963], [-1.923, 1.11, 4.318], [-11.539, -2.221, 4.318], [0.0, 4.442, 4.318], [-7.693, 4.442, 4.318], [-9.616, 1.11, 4.318], [-3.846, 4.442, 4.318], [-5.77, 1.11, 4.318], [0.0, 2.221, 5.104], [-9.616, -1.11, 5.104], [-11.539, 2.221, 5.104], [-5.77, -1.11, 5.104], [-7.693, 2.221, 5.104], [-1.923, 5.552, 5.104], [-3.846, 2.221, 5.104], [-3.865, 2.216, 7.42], [-0.007, 2.244, 7.423], [-5.781, -1.095, 7.427], [-1.939, 5.607, 7.478], [-9.609, -1.165, 7.485], [-7.685, 2.225, 7.51], [-11.549, 2.183, 7.546], [-1.956, 3.362, 8.153], [-3.881, 0.022, 8.262], [-7.671, -0.015, 8.286], [-11.533, -0.098, 8.318], [-0.017, 0.062, 8.288], [-5.685, 3.392, 8.321], [-9.629, 3.275, 8.38], [-6.636, 2.397, 10.464], [-2.575, 3.201, 10.398], [-6.81, 0.048, 10.479], [-11.414, -0.824, 10.554], [-13.421, -2.343, 10.513], [-4.872, 3.973, 10.614], [-4.281, -0.288, 10.585], [-9.714, 3.289, 10.805], [-8.99, -0.677, 10.956], [-12.302, 1.179, 11.394], [-2.308, 1.027, 11.26], [-0.562, 3.094, 11.758], [-7.704, 4.085, 11.775], [-2.651, 5.064, 11.882], [-11.829, 3.359, 12.036], [-10.004, 1.099, 12.214], [-5.076, 1.459, 12.158], [-0.848, 6.44, 13.244], [-7.598, 1.642, 13.316], [-4.321, 3.741, 13.392], [-10.988, -1.102, 13.549], [-7.71, -1.841, 14.414], [-0.823, 3.136, 14.477], [-10.93, 2.266, 14.632], [-4.244, 0.58, 14.542], [-5.152, 4.919, 15.665], [-1.672, 0.822, 15.647], [-8.397, 2.519, 15.83], [-11.852, -0.048, 15.871], [-3.348, 2.889, 15.796], [-13.499, 2.049, 15.782], [-6.778, 0.379, 15.724], [-10.064, -2.079, 15.919], [-2.541, 5.197, 16.956], [-12.631, -2.35, 17.042], [-5.903, 2.656, 16.918], [-9.236, 0.206, 17.093], [-5.861, -0.72, 18.176], [-2.409, 1.787, 18.177], [-9.222, 3.463, 18.316], [-12.585, 1.0, 18.269], [-6.713, 3.587, 19.449], [-3.269, -0.441, 19.599], [-10.084, 1.14, 19.589], [-13.4, -1.298, 19.546], [-4.912, 1.64, 19.174], [-1.635, 4.134, 19.283], [-8.308, -0.876, 19.468], [-11.72, 3.272, 19.453]]}, "structure_relaxed_in_r2scan": {"lattice_angstrom": [[0.0, 6.662, 0.0], [-13.463, -3.331, 0.0], [1.411, -1.788, 38.484]], "species": ["Sb", "Sb", "Sb", "Sb", "Sb", "Sb", "Sb", "Sb", "Pt", "Pt", "Pt", "Pt", "Pt", "Pt", "Pt", "Pt", "Pt", "Pt", "Si", "Si", "Si", "Si", "Si", "Si", "Si", "Si", "Si", "Si", "Si", "Si", "Si", "Si", "Si", "Si", "Si", "Si", "Si", "Si", "Si", "Si", "Si", "Si", "Si", "Si", "Si", "Si", "Si", "Si", "Si", "Si", "Si", "Si", "Si", "Si", "Si", "Si", "Si", "Si", "Si", "Si", "Si", "Si", "Si", "Si", "Si", "Si", "Si", "Si", "Si", "Si", "Si", "Si", "Si", "Si", "Si", "Si", "Si", "Si", "Si", "Si", "Si", "Si", "Si", "Si", "Si", "Si", "Si", "Si", "Si", "Si", "Si", "Si", "Si", "Si", "Si", "Si", "Si", "Si", "Si", "Si", "Si", "Si", "Si", "Si", "Si", "Si", "Si", "Si", "Si", "Si", "Si", "Si", "Si", "Si", "Si", "Si", "Si", "Si", "Si", "Si", "Si", "Si", "Si", "Si", "Si", "Pt", "Pt", "Si", "Pt", "Si", "Si", "Si", "Si", "Pt", "Pt", "Pt", "Pt", "Pt", "Pt", "Pt", "Sb", "Sb", "Sb", "Sb", "Sb", "Sb", "Sb", "Sb", "Pt", "Pt", "Pt", "Pt", "Pt", "Pt", "Pt", "Pt", "Sb", "Sb", "Sb", "Sb", "Sb", "Sb", "Sb", "Sb", "Pt", "Pt", "Pt", "Pt", "Pt", "Pt", "Pt", "Pt"], "cartesian_positions_angstrom": [[-12.177, 0.33, -17.668], [-8.745, 2.863, -17.53], [-2.081, 1.39, -17.66], [-5.466, -1.197, -17.794], [-5.855, 2.272, -16.747], [-2.304, 4.83, -16.665], [-8.938, -0.555, -16.603], [-12.176, -3.108, -16.277], [-4.716, 4.231, -15.373], [-1.104, 0.452, -15.28], [-11.38, -0.688, -15.209], [-9.839, 3.554, -15.007], [-13.28, 1.306, -14.758], [-2.182, 3.112, -14.589], [-7.456, -1.782, -14.55], [-9.122, 0.94, -14.39], [-3.673, 0.069, -14.46], [-6.225, 1.05, -14.41], [-0.031, 2.273, -13.991], [-11.194, 1.895, -13.862], [-4.259, 2.302, -13.78], [-1.875, 5.366, -13.691], [-7.731, 2.738, -13.68], [-9.602, -1.208, -13.571], [-5.517, -1.053, -13.528], [-13.468, -1.13, -11.566], [-11.498, 2.188, -11.489], [-7.685, 2.314, -11.354], [-3.908, 2.284, -11.414], [-1.909, 5.545, -11.352], [-9.631, -1.138, -11.267], [-5.719, -1.099, -11.228], [-13.418, 3.329, -10.698], [-11.587, -0.013, -10.643], [-1.914, 3.3, -10.66], [-7.689, 0.048, -10.629], [-9.641, 3.302, -10.545], [-3.806, 0.063, -10.579], [-5.769, 3.347, -10.487], [-13.443, 3.332, -8.307], [-11.563, 0.001, -8.27], [-1.913, 3.317, -8.283], [-7.691, 0.02, -8.26], [-9.63, 3.317, -8.203], [-3.82, 0.023, -8.227], [-5.769, 3.337, -8.165], [-13.47, 1.117, -7.476], [-11.551, -2.218, -7.464], [-1.891, 1.111, -7.464], [-9.629, 1.092, -7.459], [-3.822, 4.446, -7.463], [-7.705, 4.454, -7.456], [-5.763, 1.103, -7.446], [-7.693, 4.442, -5.104], [-3.846, 4.442, -5.104], [-5.77, 1.11, -5.104], [0.0, 4.442, -5.104], [-1.923, 1.11, -5.104], [-9.616, 1.11, -5.104], [-11.539, -2.221, -5.104], [-5.77, -1.11, -4.318], [-1.923, 5.552, -4.318], [-3.846, 2.221, -4.318], [-11.539, 2.221, -4.318], [0.0, 2.221, -4.318], [-7.693, 2.221, -4.318], [-9.616, -1.11, -4.318], [-5.77, -1.11, -1.963], [-1.923, 5.552, -1.963], [-3.846, 2.221, -1.963], [-11.539, 2.221, -1.963], [0.0, 2.221, -1.963], [-7.693, 2.221, -1.963], [-9.616, -1.11, -1.963], [-3.846, 0.0, -1.178], [0.0, 6.662, -1.178], [-1.923, 3.331, -1.178], [-9.616, 3.331, -1.178], [-11.539, 0.0, -1.178], [-5.77, 3.331, -1.178], [-7.693, 0.0, -1.178], [-3.846, 0.0, 1.178], [0.0, 6.662, 1.178], [-1.923, 3.331, 1.178], [-9.616, 3.331, 1.178], [-11.539, 0.0, 1.178], [-5.77, 3.331, 1.178], [-7.693, 0.0, 1.178], [-1.923, 1.11, 1.963], [-11.539, -2.221, 1.963], [0.0, 4.442, 1.963], [-7.693, 4.442, 1.963], [-9.616, 1.11, 1.963], [-3.846, 4.442, 1.963], [-5.77, 1.11, 1.963], [-1.923, 1.11, 4.318], [-11.539, -2.221, 4.318], [0.0, 4.442, 4.318], [-7.693, 4.442, 4.318], [-9.616, 1.11, 4.318], [-3.846, 4.442, 4.318], [-5.77, 1.11, 4.318], [0.0, 2.221, 5.104], [-9.616, -1.11, 5.104], [-11.539, 2.221, 5.104], [-5.77, -1.11, 5.104], [-7.693, 2.221, 5.104], [-1.923, 5.552, 5.104], [-3.846, 2.221, 5.104], [-3.891, 2.249, 7.428], [-0.022, 2.283, 7.432], [-5.798, -1.065, 7.418], [-1.965, 5.64, 7.489], [-9.62, -1.074, 7.447], [-7.676, 2.276, 7.521], [-11.595, 2.226, 7.516], [-1.973, 3.389, 8.154], [-3.913, 0.052, 8.252], [-7.686, 0.039, 8.271], [-11.544, -0.035, 8.292], [-0.043, 0.105, 8.297], [-5.699, 3.44, 8.333], [-9.663, 3.351, 8.222], [-6.671, 2.438, 10.664], [-2.558, 3.211, 10.408], [-6.829, 0.094, 10.464], [-11.413, -0.797, 10.524], [-13.479, -2.329, 10.534], [-4.876, 3.968, 10.562], [-4.273, -0.287, 10.576], [-9.958, 3.742, 10.518], [-8.968, -0.625, 11.002], [-12.203, 1.179, 11.506], [-2.318, 1.043, 11.263], [-0.517, 3.099, 11.709], [-8.057, 3.913, 11.873], [-2.707, 5.063, 11.911], [-11.838, 3.379, 11.964], [-9.985, 0.963, 12.44], [-5.055, 1.4, 12.188], [-0.804, 6.288, 13.282], [-7.513, 1.544, 13.4], [-4.203, 3.582, 13.471], [-10.728, -1.317, 13.648], [-7.606, -2.042, 14.491], [-0.707, 2.971, 14.438], [-10.844, 2.129, 14.746], [-4.141, 0.37, 14.524], [-5.083, 4.727, 15.754], [-1.572, 0.663, 15.749], [-8.258, 2.384, 15.932], [-11.709, -0.176, 15.912], [-3.225, 2.731, 15.8], [-13.426, 1.877, 15.748], [-6.721, 0.186, 15.769], [-10.005, -2.282, 16.115], [-2.454, 5.029, 16.981], [-12.591, -2.486, 17.046], [-5.745, 2.43, 16.928], [-9.164, 0.065, 17.19], [-5.76, -0.892, 18.214], [-2.315, 1.617, 18.191], [-9.14, 3.266, 18.424], [-12.549, 0.824, 18.284], [-6.701, 3.316, 19.549], [-3.166, -0.591, 19.678], [-10.093, 0.922, 19.746], [-13.283, -1.432, 19.618], [-4.79, 1.5, 19.157], [-1.598, 3.942, 19.273], [-8.172, -1.016, 19.462], [-11.669, 3.089, 19.345]]}}], "notes_on_the_results": {"notes": ["a negative interface energy may mean that the two crystals gain by reacting, or may come from where a free chemical potential was put in its range. The barrier is that of the arrangements found, and another search could give a different one", "the search could add or remove atoms at the chemical potentials given, as if from a reservoir, and the interface energy includes what that gained; had the two crystals been their only source, with pure elements left over, the same cells would give 0.23 J/m², or less if those elements reacted in turn"]}, "run_times": ["structure search with the learned potential PET-MAD, 2 runs (98 to 172 atoms): 519 to 857 s each on 16 vCPUs (AMD EPYC).", "r²SCAN relaxation in our DFT code (172 atoms): 333 s on 16 vCPUs (AMD EPYC).", "r²SCAN single point in our DFT code (172 atoms): 438 s on 16 vCPUs (AMD EPYC)."]}